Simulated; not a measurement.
{"series": "Responses to fields and strains: ZrO2 with 2n In on cation sites and n anion vacancies, in a cell of 32 formula units, stress-free", "what_changes": "the number n", "about": "These values are gathered from the members' own records, and the series may have further members that aren't given here. A pair of members is compared in the methods that have both. The methods disagree on it if two put it in opposite orders, each by more than any stated margin, and it's otherwise too close to tell if one is within that margin. Signs are counted likewise. A percentage is null where the mean size is within the margin. Agreement between methods doesn't show that they're right.", "quantities": [{"quantity": "the polar phase's mean static permittivity", "methods_and_checks": ["DFT, for one domain at 0 K, from structures that the learned potential PET-MAD proposed. Each functional has its own relaxations. Against measurements, the static permittivity of stress-free cells in r²SCAN+rVV10 had errors of −31 to +145% (8 values) in HfO2 and its alloys and −11 to +27% (6 values) in ZrO2 and its alloys."], "members": [{"member": "n = 0 (Zr32O64)", "r²SCAN+rVV10": 25.0, "r²SCAN": 25.8, "PBEsol": 26.4, "LDA": 24.5, "HSE06": 24.8}, {"member": "n = 1 (Zr30In2O63)", "r²SCAN+rVV10": 24.6, "r²SCAN": 25.4, "PBEsol": 26.0, "LDA": 24.3, "HSE06": 24.5}, {"member": "n = 2 (Zr28In4O62)", "r²SCAN+rVV10": 25.5, "r²SCAN": 26.9, "PBEsol": 26.5, "LDA": 25.0, "HSE06": 26.2}], "agreement": {"margin": 0.2, "all methods": {"on_each_member's_sign": {"agree": 3, "disagree": 0}, "on_each_pair's_order": {"agree": 1, "disagree": 0, "too_close_to_tell": 2}}, "r²SCAN against r²SCAN+rVV10": {"on_each_member's_sign": {"agree": 3, "disagree": 0}, "on_each_pair's_order": {"agree": 3, "disagree": 0}, "mean_difference": 1.0, "mean_absolute_difference_as_percent_of_the_mean_size": 4.0, "mean_absolute_difference_in_changes_between_members_as_percent_of_their_mean_size": 66.7}, "PBEsol against r²SCAN+rVV10": {"on_each_member's_sign": {"agree": 3, "disagree": 0}, "on_each_pair's_order": {"agree": 2, "disagree": 0, "too_close_to_tell": 1}, "mean_difference": 1.27, "mean_absolute_difference_as_percent_of_the_mean_size": 5.1, "mean_absolute_difference_in_changes_between_members_as_percent_of_their_mean_size": 44.4}, "LDA against r²SCAN+rVV10": {"on_each_member's_sign": {"agree": 3, "disagree": 0}, "on_each_pair's_order": {"agree": 2, "disagree": 0, "too_close_to_tell": 1}, "mean_difference": -0.433, "mean_absolute_difference_as_percent_of_the_mean_size": 1.7, "mean_absolute_difference_in_changes_between_members_as_percent_of_their_mean_size": 22.2}, "HSE06 against r²SCAN+rVV10": {"on_each_member's_sign": {"agree": 3, "disagree": 0}, "on_each_pair's_order": {"agree": 3, "disagree": 0}, "mean_difference": 0.133, "mean_absolute_difference_as_percent_of_the_mean_size": 1.3, "mean_absolute_difference_in_changes_between_members_as_percent_of_their_mean_size": 100.0}}}, {"quantity": "the polar phase's e33, in C/m²", "methods_and_checks": ["DFT, for one domain at 0 K, from structures that the learned potential PET-MAD proposed. Each functional has its own relaxations. Signs are for an axis along the polarisation, as counted from the fluorite structure. This quantity wasn't checked against measurements in HfO2 or ZrO2."], "members": [{"member": "n = 0 (Zr32O64)", "r²SCAN+rVV10": -1.66, "r²SCAN": -1.48, "PBEsol": -1.56, "LDA": -1.78, "HSE06": -1.41}, {"member": "n = 1 (Zr30In2O63)", "r²SCAN+rVV10": -1.36, "r²SCAN": -1.21, "PBEsol": -1.29, "LDA": -1.48, "HSE06": -1.15}, {"member": "n = 2 (Zr28In4O62)", "r²SCAN": -1.42, "PBEsol": -1.31, "LDA": -1.41, "HSE06": -1.34}]}, {"quantity": "the polar phase's d33 with its plane clamped, in pm/V", "methods_and_checks": ["DFT, for one domain at 0 K, from structures that the learned potential PET-MAD proposed. Each functional has its own relaxations. Signs are for an axis along the polarisation, as counted from the fluorite structure. This quantity wasn't checked against measurements in HfO2 or ZrO2."], "members": [{"member": "n = 0 (Zr32O64)", "r²SCAN+rVV10": -4.43, "r²SCAN": -3.9, "PBEsol": -4.29, "LDA": -4.76, "HSE06": -3.56}, {"member": "n = 1 (Zr30In2O63)", "r²SCAN+rVV10": -3.6, "r²SCAN": -3.17, "PBEsol": -3.53, "LDA": -3.92, "HSE06": -2.9}, {"member": "n = 2 (Zr28In4O62)", "r²SCAN": -4.1, "PBEsol": -3.87, "LDA": -3.94, "HSE06": -3.76}]}, {"quantity": "the tetragonal phase's mean static permittivity", "methods_and_checks": ["DFT, for one domain at 0 K, from structures that the learned potential PET-MAD proposed. Each functional has its own relaxations. Against measurements, the static permittivity of stress-free cells in r²SCAN+rVV10 had errors of −31 to +145% (8 values) in HfO2 and its alloys and −11 to +27% (6 values) in ZrO2 and its alloys."], "members": [{"member": "n = 0 (Zr32O64)", "r²SCAN+rVV10": 48.7, "r²SCAN": 56.8, "PBEsol": 51.5, "LDA": 40.2, "HSE06": 52.3}, {"member": "n = 1 (Zr30In2O63)", "r²SCAN+rVV10": 46.3, "r²SCAN": 54.1, "PBEsol": 50.3, "LDA": 39.3, "HSE06": 51.7}, {"member": "n = 2 (Zr28In4O62)", "r²SCAN+rVV10": 43.9, "r²SCAN": 52.0, "PBEsol": 48.1, "LDA": 38.1, "HSE06": 51.3}], "agreement": {"margin": 0.4, "all methods": {"on_each_member's_sign": {"agree": 3, "disagree": 0}, "on_each_pair's_order": {"agree": 2, "disagree": 0, "too_close_to_tell": 1}}, "r²SCAN against r²SCAN+rVV10": {"on_each_member's_sign": {"agree": 3, "disagree": 0}, "on_each_pair's_order": {"agree": 3, "disagree": 0}, "mean_difference": 8.0, "mean_absolute_difference_as_percent_of_the_mean_size": 17.3, "mean_absolute_difference_in_changes_between_members_as_percent_of_their_mean_size": 6.2}, "PBEsol against r²SCAN+rVV10": {"on_each_member's_sign": {"agree": 3, "disagree": 0}, "on_each_pair's_order": {"agree": 3, "disagree": 0}, "mean_difference": 3.67, "mean_absolute_difference_as_percent_of_the_mean_size": 7.9, "mean_absolute_difference_in_changes_between_members_as_percent_of_their_mean_size": 29.2}, "LDA against r²SCAN+rVV10": {"on_each_member's_sign": {"agree": 3, "disagree": 0}, "on_each_pair's_order": {"agree": 3, "disagree": 0}, "mean_difference": -7.1, "mean_absolute_difference_as_percent_of_the_mean_size": 15.3, "mean_absolute_difference_in_changes_between_members_as_percent_of_their_mean_size": 56.2}, "HSE06 against r²SCAN+rVV10": {"on_each_member's_sign": {"agree": 3, "disagree": 0}, "on_each_pair's_order": {"agree": 2, "disagree": 0, "too_close_to_tell": 1}, "mean_difference": 5.47, "mean_absolute_difference_as_percent_of_the_mean_size": 11.8, "mean_absolute_difference_in_changes_between_members_as_percent_of_their_mean_size": 79.2}}}, {"quantity": "the monoclinic phase's mean static permittivity", "methods_and_checks": ["DFT, for one domain at 0 K, from structures that the learned potential PET-MAD proposed. Each functional has its own relaxations. Against measurements, the static permittivity of stress-free cells in r²SCAN+rVV10 had errors of −31 to +145% (8 values) in HfO2 and its alloys and −11 to +27% (6 values) in ZrO2 and its alloys."], "members": [{"member": "n = 0 (Zr32O64)", "r²SCAN+rVV10": 19.8, "r²SCAN": 20.1, "PBEsol": 20.6, "LDA": 19.5, "HSE06": 19.2}, {"member": "n = 1 (Zr30In2O63)", "r²SCAN+rVV10": 19.3, "r²SCAN": 19.7, "PBEsol": 20.3, "LDA": 19.1, "HSE06": 19.0}, {"member": "n = 2 (Zr28In4O62)", "r²SCAN+rVV10": 18.7, "r²SCAN": 19.1, "PBEsol": 19.6, "LDA": 18.5, "HSE06": 18.6}], "agreement": {"margin": 0.2, "all methods": {"on_each_member's_sign": {"agree": 3, "disagree": 0}, "on_each_pair's_order": {"agree": 2, "disagree": 0, "too_close_to_tell": 1}}, "r²SCAN against r²SCAN+rVV10": {"on_each_member's_sign": {"agree": 3, "disagree": 0}, "on_each_pair's_order": {"agree": 3, "disagree": 0}, "mean_difference": 0.367, "mean_absolute_difference_as_percent_of_the_mean_size": 1.9, "mean_absolute_difference_in_changes_between_members_as_percent_of_their_mean_size": 9.1}, "PBEsol against r²SCAN+rVV10": {"on_each_member's_sign": {"agree": 3, "disagree": 0}, "on_each_pair's_order": {"agree": 3, "disagree": 0}, "mean_difference": 0.9, "mean_absolute_difference_as_percent_of_the_mean_size": 4.7, "mean_absolute_difference_in_changes_between_members_as_percent_of_their_mean_size": 18.2}, "LDA against r²SCAN+rVV10": {"on_each_member's_sign": {"agree": 3, "disagree": 0}, "on_each_pair's_order": {"agree": 3, "disagree": 0}, "mean_difference": -0.233, "mean_absolute_difference_as_percent_of_the_mean_size": 1.2, "mean_absolute_difference_in_changes_between_members_as_percent_of_their_mean_size": 9.1}, "HSE06 against r²SCAN+rVV10": {"on_each_member's_sign": {"agree": 3, "disagree": 0}, "on_each_pair's_order": {"agree": 2, "disagree": 0, "too_close_to_tell": 1}, "mean_difference": -0.333, "mean_absolute_difference_as_percent_of_the_mean_size": 1.7, "mean_absolute_difference_in_changes_between_members_as_percent_of_their_mean_size": 45.5}}}]}